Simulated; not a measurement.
{"formula": "AgBiBr4", "space_group": "P2/m", "property": "band gap", "method": {"name": "HSE06, without phonons or spin–orbit coupling, but for the values that name the coupling", "program": "dft", "known_error": "In our tests on 56 compounds of Tl, Pb or Bi, HSE06 without spin–orbit coupling missed the measured gap by 0.5 eV on average, and was usually too wide."}, "notes": ["The change that spin–orbit coupling makes to the gap is from HSE06 made self-consistent with it.", "In our tests on 16 gaps under 4 eV, HSE06 with the coupling was 0.2 eV narrower than measured on average, and it can be 1 eV narrower in an ionic crystal.", "Coordinates of k are in the reciprocal axes of the conventional cell."], "structure": {"cell": {"a": 6.743, "b": 4.128, "c": 7.175, "beta": 111.14}, "sites": [["Ag", "1a", 0, 0, 0], ["Bi", "1f", 0, 0.5, 0.5], ["Br", "2m", 0.2732, 0, 0.7449], ["Br", "2n", 0.2419, 0.5, 0.2474]], "relaxed_in": "r²SCAN+rVV10", "starting_structure": "a calculated one from the Alexandria database"}, "values": {"band_gap_eV": 2.42, "gap_type": "indirect", "valence_top_at": "zone-boundary point k = (0.5, 0.5, −0.5)", "conduction_bottom_at": "zone-boundary point k = (0, 0, 0.5)", "least_direct_gap_eV": 2.48, "least_direct_gap_at": "zone-boundary point k = (0, 0, 0.5)", "band_gap_with_spin_orbit_eV": 1.82, "least_direct_gap_with_spin_orbit_eV": 1.86}, "ground_state": {"method": "r²SCAN+rVV10", "program": "dft", "energy_above_hull_meV_per_atom": 16, "band_gap_eV": 1.67, "band_gap_with_spin_orbit_eV": 1.12, "magnetic_order": "none"}, "run_times": {"this_property": ["HSE06 single point with band energies, 2 runs (6 atoms): 8 s (24 k-points, bands at 1 k-point) and 11 s (54 k-points, bands at 7 k-points) on 16 vCPUs (Intel Xeon).", "HSE06+SOC single point with band energies (6 atoms, 24 k-points, bands at 1 k-point): 24 s on 16 vCPUs (Intel Xeon).", "Together these used 11 vCPU-minutes."]}}